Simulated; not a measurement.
{"formula": "CaCuSF", "space_group": "P4/nmm", "property": "effective masses", "method": {"name": "r²SCAN without spin–orbit coupling or phonons, as the bare bands' conductivity masses, averaged over each edge's carriers at 300 K", "program": "The DFT code and BoltzTraP2 26.3.1", "known_error": "In our tests against HSE06 with spin–orbit coupling, r²SCAN's mean masses were 8% off for the electrons of 12 semiconductors and 13% off for the holes of nine, which were mostly too light."}, "notes": ["A carrier's mass is the harmonic mean over directions.", "The distance to the next band is the least at one k-point, among the states within 0.1 eV of the edge.", "Spin–orbit coupling splits a degenerate valence top, and can make the holes' density-of-states mass lighter.", "Values are capped at 50 mₑ. A heavier mass is only rough, and the interpolation's noise can make it far too light.", "The remaining notes are on the crystal's structure and ground state.", "r²SCAN puts Cu's and Ag's filled d levels too high, so such a compound's gap is typically 0.6 to 1.1 eV too narrow, and can close."], "structure": {"origin_choice": 2, "cell": {"a": 3.784, "c": 8.382}, "sites": [["Ca", "2c", 0.25, 0.25, 0.3402], ["Cu", "2a", 0.75, 0.25, 0], ["S", "2c", 0.25, 0.25, 0.8247], ["F", "2b", 0.75, 0.25, 0.5]], "relaxed_in": "r²SCAN", "starting_structure": "a calculated one, made by putting other elements into a structure from the Materials Project or the Crystallography Open Database and relaxing it with the learned potential PET-OMat"}, "values": {"electron_mass_mₑ": 0.4, "electron_masses_by_direction_mₑ": {"in the ab plane": 0.35, "along c": 0.55}, "electron_density_of_states_mass_mₑ": 0.4, "effective_density_of_conduction_states_at_300_K_per_cm3": 6.2e+18, "conduction_bottom_at": "Γ", "distance_to_the_next_conduction_band_eV": 0.77, "hole_mass_mₑ": 1.5, "hole_masses_by_direction_mₑ": {"in the ab plane": 1.0, "along c": "over 50"}, "hole_density_of_states_mass_mₑ": 5.0, "effective_density_of_valence_states_at_300_K_per_cm3": 2.8e+20, "valence_top_at": "Γ", "distance_to_the_next_valence_band_eV": 0.0}, "ground_state": {"method": "r²SCAN", "program": "dft", "energy_above_hull_meV_per_atom": 3, "magnetic_order": "none"}, "notes_on_the_results": {"notes": ["Holes, whose edge lies at Γ: 1.00 mₑ in the ab plane and 120 along c, with a harmonic mean of 1.49. Their density-of-states mass, with all bands and valleys, is 5.00 mₑ. Two bands meet at the edge."]}, "run_times": {"this_property": ["r²SCAN single point with band energies, 5 runs (8 atoms, 72 k-points): from 9 s (bands at 1 k-point) to 16 s (bands at 173 k-points) on 4 vCPUs (AMD EPYC), summing to 62 s.", "r²SCAN single point with band energies, 2 runs (8 atoms, 72 k-points, bands at 320 k-points): 7 to 9 s each on 16 vCPUs (AMD EPYC).", "BoltzTraP2, band interpolation and Boltzmann transport (8 atoms, 3 bands, 507 irreducible k-points): 21 s on 4 vCPUs (AMD EPYC).", "Together these used 9.8 vCPU-minutes."]}}